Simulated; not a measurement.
{"formula": "Ba2TaMoO6", "space_group": "Fm-3m", "property": "band gap", "method": {"name": "HSE06, without phonons or spin–orbit coupling", "program": "dft", "known_error": "In our one test on a magnet of a 4d or 5d metal HSE06's gap was about 2 eV wider than the measured one, and in 44 magnetic insulators of 3d metals it missed by 0.7 eV on average."}, "notes": ["Those differ slightly, which adds to the error of any difference between the runs, and can by itself fail a check.", "Whether the gap is direct is judged in the zone of the magnetic cell, which is twice as large as the crystal's primitive cell and folds its bands.", "Spin–orbit coupling, which is left out, may change this gap.", "An atomic sphere holds only a third to three quarters of a 4d or 5d ion's spin.", "The remaining notes are on the crystal's structure and ground state.", "The gap in r²SCAN+U may be too narrow, but a U on Mo or W can also open a gap in a crystal that is really a metal.", "r²SCAN+U can choose the wrong magnetic order, or give one to a crystal that really has none."], "caution": "Some of these results are doubtful; see the notes after them.", "values": {"band_gap_eV": 1.58, "gap_type": "indirect", "least_direct_gap_eV": 2.07, "band_gap_with_spin_orbit_eV": null, "sizes_of_the_largest_moments_within_atomic_spheres_μB": {"Mo": 1.64}}, "structure": {"cell": {"a": 8.233}, "sites": [["Ba", "8c", 0.25, 0.25, 0.25], ["Ta", "4a", 0, 0, 0], ["Mo", "4b", 0.5, 0.5, 0.5], ["O", "24e", 0.242, 0, 0]], "relaxed_in": "r²SCAN+U (U = 2.7 eV on Mo)", "starting_structure": "a calculated one from the Alexandria database"}, "ground_state": {"method": "r²SCAN+U", "program": "dft", "energy_above_hull_meV_per_atom": 0, "band_gap_eV": 1.88, "band_gap_with_spin_orbit_eV": 1.88, "magnetic_order": "antiferromagnetic"}, "notes_on_the_results": {"notes": ["HSE06 can hold up moments and open a false gap in a compound of a 4d or 5d metal that is really a metal, as many ruthenates and molybdates are.", "HSE06 with spin–orbit coupling isn't set up here for magnets. The change that the coupling makes in r²SCAN+U would leave a gap of 1.58 eV, but what it does to this partly filled shell there needn't hold in HSE06.", "The remaining notes are on the crystal's structure and ground state.", "The lowest calculated mixture of competing phases rests on the fitted energy of Mo, with which that metal's compounds are usually off by 0.1 eV for each of its atoms, and seldom by over 0.3. Alloys and other metal-rich compounds of Mo are left out in r²SCAN+U, and one of them might lower the mixture."]}, "run_times": {"this_property": ["HSE06 single point (20 atoms, 32 k-points, spin-polarised): 22 s on 16 vCPUs (AMD EPYC).", "PBEsol+U single point (20 atoms, 8 k-points, spin-polarised): 6 s on 4 vCPUs (AMD EPYC).", "HSE06 single point (20 atoms, 32 k-points, spin-polarised): 63 s on 16 vCPUs (AMD EPYC).", "Together these used 23 vCPU-minutes."]}}